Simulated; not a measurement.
{"formula": "YCo3Zn2", "space_group": "P6/mmm", "property": "optical response and colour of a metal", "method": {"name": "r²SCAN", "program": "dft", "known_error": "In our tests on 21 metals, its reflectance near 633 nm missed the measured one by 4 percentage points in the median, but by 19 to 28 in copper, TiN and AuAl₂, and in an earlier test by 38 in VN."}, "notes": ["The spectrum is that of independent particles, without local fields or spin–orbit coupling. The free electrons' damping isn't calculated, but taken as 0.1 eV. The transitions between bands are smeared by 0.1 eV, and their lifetimes, which would smooth peaks and dips, are left out.", "A reflectance is a flat surface's at normal incidence, and the colour is that of its mirror reflection in daylight. They and ε are means over polarisations. The film is free-standing and has that mean ε, and the sunlight is AM1.5G. The sphere is far smaller than the wavelength, and a value for a range is a mean over photon energy.", "These are the figures of the magnetic order that is given, and can change much with that order. The plasma energy and colour can be far off if the moments are false.", "The lowest plasmon is taken as the first energy at which ε₁ rises through zero with an ε₂ under 2, or under 5 if that zero is sharp. The strongest peak of energy loss can lie far higher. Over 8 eV ε₁ often grazes zero, so the plasmon can be many eV wide, and another zero could have counted. Its energy hasn't been tested against measurement.", "The remaining notes are on the crystal's structure and ground state.", "r²SCAN puts the magnetic metals Cr, Fe and Co too low in energy beside many of their compounds, so one that has been made can seem unstable, most of all where that element is among its competing phases.", "r²SCAN can give a metal moments that are too large, or that the real one lacks, and can choose the wrong order."], "values": {"unscreened_plasma_energy_of_free_electrons_eV": 4.42, "least_unscreened_plasma_energy_over_polarisations_eV": 3.43, "polarisation_of_plasmon_and_onset": "along c", "lowest_plasmon_eV": 13.78, "interband_onset_eV": null, "reflectance_percent": {"450 nm": 52, "550 nm": 56, "633 nm": 57, "650 nm": 57}, "permittivity_at_633_nm": {"ε1": -3.5, "ε2": 18}, "interband_ε2": {"0.5 eV": 45, "0.75 eV": 48, "1 eV": 45, "1.25 eV": 28, "1.5 eV": 22, "2 eV": 18, "3 eV": 12, "5 eV": 5.7}, "plasmonic_quality_−ε1/ε2_at_633_nm": 0.19, "colour_CIELAB": {"L*": 80, "a*": 0, "b*": 4, "C*": 4}, "sunlight_absorbed_by_an_opaque_piece_percent": 39, "daylight_through_a_10_nm_film_percent": 26, "width_of_hyperbolic_range_eV": 0.0, "absorption_of_a_small_sphere_in_water_um2_per_um3": {"400 to 700 nm": 18, "700 to 1350 nm": 5.0}, "mean_interband_ε2_from_800_to_2500_nm": 38}, "structure": {"cell": {"a": 5.001, "c": 4.074}, "sites": [["Y", "1a", 0, 0, 0], ["Co", "3g", 0.5, 0, 0.5], ["Zn", "2c", "1/3", "2/3", 0]], "relaxed_in": "r²SCAN", "starting_structure": "a guess, made by putting other elements into a known structure and scaling its cell"}, "ground_state": {"method": "r²SCAN", "program": "dft", "energy_above_hull_meV_per_atom": 56, "magnetic_order": "ferromagnetic"}, "notes_on_the_results": {"notes": ["The free electrons' plasma energy is 4.42 eV (3.4 across c and 5.9 along c). The plasmon is given for light polarised along c, where the crystal conducts best. That polarisation's ε₁ first rises through zero at 3.73 eV, but with an ε₂ of 5.8 that is too damped to count as a plasmon. The lowest zero that is sharp, or has little loss, is the plasmon at 13.78 eV.", "For light polarised along c, the ε₂ of the transitions between bands is already over 1 at 0.3 eV, the lowest energy that is looked at, so no onset is given. A clear window, in which it stays under 1 just above the plasmon, is looked for only where the plasmon lies under 5 eV.", "At 633 nm, depending on the polarisation, it reflects 55% across c and 61% along c, a contrast of 6 points.", "Between 0.5 and 5 eV, a small sphere of it in water absorbs with its most prominent peak at 3.53 eV, where its cross-section for each volume is 49 μm² per μm³ and ε is −2.8 + 5.2i for the polarisation that absorbs most. By 5 eV that cross-section has risen further, to 89. The sphere's plasmon needs ε₁ near −3.5 and a small ε₂.", "From 6.52 eV to 7.43 eV, ε₁ is negative for one polarisation and positive for another, and that is the widest of several such stretches. But to count as hyperbolic it has to be larger in size than ε₂ in both, and no such range is 0.05 eV wide. Within that stretch it comes nearest at 7.00 eV, where ε is −0.67 + 3.6i across c and 0.54 + 4.4i along c."]}, "run_times": {"this_property": ["r²SCAN single point with independent-particle optics (6 atoms, 1,200 k-points, 95 bands, k·p interpolation between the k-points, spin-polarised): 2.0 min on 4 vCPUs (AMD EPYC)."]}}